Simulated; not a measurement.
{"formula": "BaRh2B2N", "space_group": "I4/mmm", "property": "orbital make-up of the electronic states", "method": {"name": "r²SCAN, with Löwdin's projections of the states", "program": "our DFT code", "known_error": "In our tests on 61 crystals, our DFT code and VASP agreed within 0.05 eV on a centre and 1 point on a share nine times in ten, but another choice of orbitals often changes a share by 10 to 60% of itself, and typically moves a centre by 0.1 eV, or by 0.3 for an early metal's d and 0.7 for a metal's p."}, "notes": ["Our DFT code projects the states on free atoms' orbitals, made orthogonal by Löwdin's method, and our own script averages over energy, so counts and shares are approximate.", "A shell's centre is the mean energy of the middle 80% of its filled states, over all its element's atoms, and its marks are the means around their 10% and 90% points. Its count includes its share of the bonds, so a formally empty shell has one too.", "What a shell has below the lowest energy that is counted, as in the 2s bands of N, O and F, is left out, so its count can be short.", "Energies are from the Fermi level, and states are counted down to −12 eV, or −17 for Ba 5p. A shell may have gaps between its marks, so its centre is a mean and needn't be a level. Weight in a distant band can pull a mark far out, and the centre too.", "Densities of states are of both spins, and are converged to about 5%, except beside narrow peaks and in dips. Those at the Fermi level are averaged over about 0.1 eV, so beside a steep edge they take in its tail.", "The rest of the states lies in shells that aren't named, such as most elements' outer s, or in no orbital, as between the atoms. Most metals' empty p shells aren't projected on, so their neighbours' counts and shares take in part of that weight.", "The empty d shell of Ba is projected on for the shares, and not for the counts.", "The d shell of Ba is wide enough to take in part of the neighbours' states, so its weight at the Fermi level can be too high.", "These states are calculated without spin–orbit coupling, which would split Ba 5p."], "values": {"filled_shells": {"Ba 5p": {"electrons_per_atom": 5.8, "centre_eV": -12.32, "lower_mark_eV": -12.8, "upper_mark_eV": -9.2}, "Rh 4d": {"electrons_per_atom": 8.3, "centre_eV": -2.13, "lower_mark_eV": -4.8, "upper_mark_eV": -0.7}, "B 2p": {"electrons_per_atom": 2.1, "centre_eV": -4.19, "lower_mark_eV": -6.0, "upper_mark_eV": -1.6}, "N 2p": {"electrons_per_atom": 4.2, "centre_eV": -4.79, "lower_mark_eV": -9.7, "upper_mark_eV": -1.0}}, "states_at_the_fermi_level_per_eV_per_atom": 0.2, "mean_states_per_eV_per_atom_in_ranges_from_the_fermi_level": {"−1.5 to 0 eV": 0.97, "−0.3 to 0 eV": 0.28, "0 to 0.3 eV": 0.17, "0 to 1.5 eV": 0.15}, "shares_at_the_fermi_level_percent": {"Rh 4d": 56, "B 2p": 19, "Ba 5d": 9, "N 2p": 5, "the rest": 11}, "states_at_the_fermi_level_per_eV_per_atom_of_its_element": {"Ba 5d": 0.11, "Rh 4d": 0.33, "B 2p": 0.11, "N 2p": 0.057}}, "structure": {"cell": {"a": 3.965, "c": 10.138}, "sites": [["Ba", "2a", 0, 0, 0], ["Rh", "4d", 0, 0.5, 0.25], ["B", "4e", 0, 0, 0.3588], ["N", "2b", 0, 0, 0.5]], "relaxed_in": "r²SCAN", "starting_structure": "a calculated one, made by putting other elements into a structure from the Materials Project or the Crystallography Open Database and relaxing it with the learned potential PET-OMat"}, "ground_state": {"method": "r²SCAN", "program": "our DFT code", "energy_above_hull_meV_per_atom": 32, "magnetic_order": "none"}, "notes_on_the_results": {"notes": ["Within 1.5 eV of the Fermi level the density of states, per eV and atom and averaged over about 0.1 eV, is highest (1.61) at −1.30 eV. It stays above half of that from −1.58 to −0.53 eV, which reaches beyond those 1.5 eV. Within 1.5 eV of the Fermi level it is lowest (0.12) at +0.80 eV."]}, "run_times": {"this_property": ["Our DFT code, r²SCAN single point with density of states, 2 runs (6 atoms, 10×10×10 k-mesh, 18×18×18 k-mesh for the density of states): 10 s each on 16 vCPUs (AMD EPYC).", "Of these, the runs added for the analysis of the shells (methods run: r²SCAN) used 2.7 vCPU-minutes.", "Of these, the runs added for the analysis of the Fermi level (methods run: r²SCAN) used 2.7 vCPU-minutes.", "A calculation may also rest on runs that weren't added for it."]}}